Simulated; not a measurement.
{"formula": "YOF", "space_group": "F-43m", "property": "surface energy and band edges", "of": {"face": "(1 1 0)", "termination": "half a plane of YOF, with YOF at 1.90 Å beneath it as cut"}, "method": {"name": "r²SCAN on a slab, with HSE06 for the band edges that are marked so", "program": "dft", "known_error": "In our tests on ten faces, ionisation energies were on average 0.4 eV off in HSE06 and 0.8 in r²SCAN, and up to 1.1 and 1.7 too low (MgO), and seven faces' affinities 0.3 and 0.4 eV off on average, and up to 0.9 and 1.2; the surface energy is untested."}, "notes": ["The band edges are the crystal's own, and leave out the face's states in the gap.", "The cut leaves half of one plane on each side, and a face that ends in a whole plane can have very different values.", "The cut breaks 9.8 Y–F (2.33 Å) and 9.8 Y–O (2.33 Å) bonds per nm², for the two new faces together.", "The slab is bare and stoichiometric. A learned potential (PET-OMat) chose its cut and starting positions, from which r²SCAN relaxed it, with its middle held. A reconstruction may have been missed.", "The remaining notes are on the crystal's structure and ground state.", "The gap in r²SCAN is typically 20 to 30% too narrow, by our tests."], "caution": "Some of these results are doubtful; see the notes after them.", "values": {"surface_energy_J_per_m2": 1.01, "ionisation_energy_eV": 6.28, "electron_affinity_eV": -0.03, "ionisation_energy_hse06_eV": 7.03, "electron_affinity_hse06_eV": -0.5, "gap_at_face_eV": 4.6, "filled_surface_states_above_valence_top_eV": 0.74, "empty_surface_states_below_conduction_bottom_eV": 0.96, "tensile_surface_stress_averaged_over_directions_N_per_m": 1.7, "outer_atoms_move_out_from_slab_middle_A": {"Y": -0.23, "O": -0.19, "F": 0.12}}, "structure": {"cell": {"a": 5.382}, "sites": [["Y", "4a", 0, 0, 0], ["O", "4c", 0.25, 0.25, 0.25], ["F", "4d", 0.75, 0.75, 0.75]], "relaxed_in": "r²SCAN", "starting_structure": "a calculated one from the Materials Project", "slab": {"atoms": 66, "thickness_A": 20.9, "surface_cell": {"a": 3.81, "b": 10.76, "gamma": 90.0}}}, "ground_state": {"method": "r²SCAN", "program": "dft", "energy_above_hull_meV_per_atom": 47, "magnetic_order": "none"}, "notes_on_the_results": {"notes": ["The lowest of the face's empty states lies only 0.93 eV under the vacuum level, and so may reach well outside the face.", "The gap is wider than any in our tests, so the band edges may be off by more than in those.", "Another cut of this face gives 1.1 J/m².", "The remaining notes are on the crystal's structure and ground state.", "The crystal lies 47 meV per atom above another structure of this formula, a measured one (COD 2106385) in space group R-3m."]}, "run_times": {"this_property": ["The learned potential PET-OMat, first guess at the structure, which DFT may not use (3 atoms): 8 s on 4 vCPUs (AMD EPYC).", "The learned potential PET-OMat, screening and relaxations of candidate slabs, 5 runs (at most 128 atoms): from 19 s (1 face) to 2.5 min (7 faces) on 16 vCPUs, summing to 6.7 min.", "r²SCAN relaxation in a fixed cell, 6 runs (cell with vacuum): from 11 s (24 atoms, 15 k-points, 6 steps) to 63 s (90 atoms, 6 k-points, 7 steps) on 16 vCPUs (AMD EPYC), summing to 3.0 min.", "r²SCAN single point, 14 runs: from 6 s (3 atoms, 312 k-points) to 39 s (48 atoms, 8 k-points, cell with vacuum) on 4 vCPUs (AMD EPYC), summing to 3.9 min.", "r²SCAN single point, 16 runs: from 12 s (60 atoms, 4 k-points, cell with vacuum) to 5.4 min (84 atoms, 72 k-points, cell with vacuum) on 16 vCPUs (AMD EPYC), summing to 18 min.", "r²SCAN single point with band energies, 3 runs (cell with vacuum): from 26 s (33 atoms, 24 k-points, bands at 33 k-points) to 97 s (90 atoms, 6 k-points, bands at 17 k-points) on 16 vCPUs (AMD EPYC), summing to 3.1 min.", "r²SCAN single point with band energies, 2 runs (3 atoms, bands at 1 k-point): 4 s (5×5×5 k-mesh) and 4 s (6×6×6 k-mesh) on 4 vCPUs (AMD EPYC).", "HSE06 single point with band energies (3 atoms, 5×5×5 k-mesh, bands at 5 k-points): 7 s on 16 vCPUs (AMD EPYC).", "HSE06 single point, 3 runs (cell with vacuum): from 29 s (24 atoms, 12 k-points) to 1.8 min (48 atoms, 8 k-points) on 16 vCPUs (AMD EPYC), summing to 3.3 min.", "Together these used 9.4 vCPU-hours.", "These runs were for 7 cuts of its faces together."]}}